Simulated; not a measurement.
{"formula": "LiBa2AlGe2", "space_group": "Ibam", "property": "relaxed structure and formation energy", "method": {"name": "r²SCAN", "program": "dft", "known_error": "On alloys and other crystals with few anions or none in our tests, it missed measured formation enthalpies by 0.05 eV per atom and volumes by 1.5% on average. Its competing phases and elements may have used any of our builds. Put on one zero, their energies agreed within 0.13 meV per atom in nine of ten, but about one magnetic run in fifty ended in another state."}, "notes": ["A learned potential took the relaxation's first steps, and DFT finished it. No distortion of lower symmetry was looked for, except any that an order of spins or orbitals brings, so the crystal may be unstable against one.", "The hull is built from a list of measured and predicted phases of these elements, in the same method. Most of those were relaxed by a learned potential and then loosely by DFT, which in a few left the potential's cell as it was.", "The states at the Fermi level are averaged over about 0.1 eV.", "Our list of phases has no other structure of this formula, so none was compared."], "values": {"formation_energy_eV_per_atom": -0.629, "energy_above_hull_meV_per_atom": 0, "cohesive_energy_eV_per_atom": 3.46, "band_gap_eV": 0.0, "states_at_fermi_level_per_eV_per_atom": 0.07, "unenhanced_sommerfeld_coefficient_mJ_per_K2_per_mol_of_atoms": 0.17, "density_g_per_cm3": 4.64, "volume_Å3_per_atom": 27.07, "magnetic_order": "none", "dimensions_of_bonding": 3, "is_polar": false, "nearest_neighbours_Å": {"Al–Ge": 2.66, "Li–Ge": 2.8, "Li–Ba": 3.34}, "neighbours": {"Li": "4 Ge at 2.80 Å, 2 Li at 3.25 Å, 2 Al at 3.28 Å and 4 Ba at 3.34 Å", "Ba": "2 Li at 3.34 Å, 6 Ge at 3.38 to 3.93 Å, 2 Al at 3.41 Å and 4 Ba (2 at 4.23 and 2 at 4.25 Å)", "Al": "4 Ge at 2.66 Å, 2 Al at 3.25 Å, 2 Li at 3.28 Å and 4 Ba at 3.41 Å", "Ge": "2 Al at 2.66 Å, 2 Li at 2.80 Å and 5 Ba at 3.38 to 3.71 Å [1 more Ba at 3.93 Å]"}, "lowest_mixture_of_other_formulas": [{"formula": "Ba3Al2Ge2", "space_group": "Immm", "share_of_atoms": 0.438, "formation_energy_eV_per_atom": -0.586, "structure_is_from": "the Materials Project"}, {"formula": "LiBa2Ge3", "space_group": "Fddd", "share_of_atoms": 0.25, "formation_energy_eV_per_atom": -0.671, "structure_is_from": "the Materials Project"}, {"formula": "Li2BaGe", "space_group": "Pmmn", "share_of_atoms": 0.167, "formation_energy_eV_per_atom": -0.474, "structure_is_by_analogy": true}, {"formula": "Li2BaAl2Ge2", "space_group": "R-3m", "share_of_atoms": 0.146, "formation_energy_eV_per_atom": -0.483, "structure_is_from": "Alexandria"}], "energy_above_that_mixture_meV_per_atom": -55}, "structure": {"cell": {"a": 6.554, "b": 15.273, "c": 6.491}, "sites": [["Li", "4a", 0, 0, 0.25], ["Ba", "8j", 0.2387, 0.1614, 0], ["Al", "4b", 0.5, 0, 0.25], ["Ge", "8j", 0.2313, 0.4044, 0]], "relaxed_in": "r²SCAN", "before_relaxation": {"source": "a calculated one from the Alexandria database", "space_group": "Ibam", "cell": {"a": 6.578, "b": 15.369, "c": 6.531}, "sites": [["Li", "4a", 0, 0, 0.25], ["Ba", "8j", 0.2406, 0.161, 0], ["Al", "4b", 0.5, 0, 0.25], ["Ge", "8j", 0.2342, 0.4044, 0]]}}, "notes_on_the_results": {"notes": ["The formation energy is relative to bcc Li, bcc Ba, fcc Al and diamond Ge.", "The relaxed crystal is itself among the listed phases, one from Alexandria.", "No moments survive from a start with parallel spins.", "It has no gap, as the valence and conduction bands overlap, by at least 0.29 eV."]}, "run_times": {"relaxation_and_ground_state": ["The learned potential PET-MAD, first guess at the structure, which DFT may not use (12 atoms): 17 s on 4 vCPUs (AMD EPYC).", "r²SCAN single point, 3 runs (12 atoms): from 15 s (120 k-points, light settings) to 31 s (32 k-points, spin-polarised) on 4 vCPUs (Intel Xeon), summing to 72 s.", "r²SCAN single point (12 atoms, 288 k-points): 12 s on 16 vCPUs (Intel Xeon).", "r²SCAN relaxation (12 atoms, 120 k-points, 5 steps): 15 s on 16 vCPUs (AMD EPYC).", "r²SCAN single point with band energies, 4 runs (12 atoms, 147 k-points): from 11 s (bands at 32 k-points) to 33 s (bands at 410 k-points) on 16 vCPUs (Intel Xeon), summing to 82 s.", "Together these used 35 vCPU-minutes."]}}